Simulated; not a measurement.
{"formula": "KMnSnCl5", "space_group": "C2/c", "property": "refractive index and optical absorption", "method": {"name": "r²SCAN+U+rVV10 by independent particles, moved to HSE06's gap, without excitons, local fields, phonons or spin–orbit coupling", "program": "dft", "known_error": "We have no test on magnets, and in our tests on 54 other crystals with direct gaps over 1.2 eV, it missed the refractive index measured below the gap by 3% on average."}, "notes": ["In a magnet one shift for all transitions is crude, and those within an ion's own shell, which colour many such crystals, are missing.", "Spin–orbit coupling, which is left out, narrows the band gap by an estimated 0.05 eV, and may move the onsets by as much.", "The onsets share the error of HSE06's gap. We have no test on such magnets, and in our tests on 44 magnetic insulators of 3d metals HSE06 missed the measured gap by 0.7 eV on average.", "Coordinates of k are in the reciprocal axes of the conventional cell.", "The remaining notes are on the crystal's structure and ground state.", "In our tests on five chlorides and bromides, the gap in r²SCAN with a U was up to 1.5 eV too narrow.", "r²SCAN+U+rVV10 can choose the wrong magnetic order, or give one to a crystal that really has none."], "structure": {"cell": {"a": 8.874, "b": 12.182, "c": 9.656, "beta": 112.6}, "sites": [["K", "4e", 0, 0.3548, 0.25], ["Mn", "4e", 0, 0.6828, 0.25], ["Sn", "4a", 0, 0, 0], ["Cl", "4e", 0, 0.1042, 0.25], ["Cl", "8f", 0.1335, 0.2073, 0.6305], ["Cl", "8f", 0.1695, 0.4338, 0.947]], "relaxed_in": "r²SCAN+U+rVV10 (U = 1.7 eV on Mn)", "starting_structure": "a calculated one from the Alexandria database"}, "values": {"refractive_index_at_long_wavelengths": 1.83, "electronic_permittivity": 3.34, "refractive_index_at_589_nm": 1.89, "refractive_index_at_589_nm_by_polarisation": {"nearly perpendicular to the bc plane": 1.87, "along b": 1.89, "at 4° from c": 1.9}, "birefringence_at_long_wavelengths": 0.026, "birefringence_at_589_nm": 0.028, "abbe_number": 19, "onset_of_direct_absorption_at_1_per_μm_eV": 4.01, "onset_above_band_gap_eV": 0.13, "onset_of_direct_absorption_at_10_per_μm_eV": 4.2, "direct_absorption_at_589_nm_per_μm": 0, "efficiency_of_an_ideal_solar_cell_0.5_μm_thick_by_direct_absorption_percent": 0.0}, "ground_state": {"method": "r²SCAN+U+rVV10", "program": "dft", "energy_above_hull_meV_per_atom": 83, "magnetic_order": "antiferromagnetic"}, "notes_on_the_results": {"notes": ["Every transition is moved up by 0.59 eV, which makes the least direct gap 4.01 eV, as in HSE06. The band gap in HSE06 is 3.89 eV, and without phonons nothing is absorbed between the two.", "The transition across r²SCAN+U+rVV10's least direct gap, at a point near k = (0, 0.67, 0), is weak: its Kane energy 2|p|²/m is 0.42 eV, as a mean over polarisations. The first transition at that point whose mean Kane energy is 1 eV or more lies 0.59 eV higher.", "The polarisations' onsets lie close together: their spread, from where one reaches 1 per μm to where all do, is 0.07 eV.", "Up to 11 eV, the mean ε₂, smoothed by 0.1 eV, has peaks of 3.6 at 4.7 eV and 3.9 at 6.6 eV."]}, "run_times": {"this_property": ["HSE06 single point with band energies (16 atoms, 18 k-points, bands at 4 k-points, spin-polarised): 57 s on 16 vCPUs (AMD EPYC).", "r²SCAN+U+rVV10 single point with independent-particle optics (16 atoms, 84 k-points, 168 bands, k·p interpolation between the k-points, spin-polarised): 63 s on 16 vCPUs (AMD EPYC).", "r²SCAN+U+rVV10 single point with independent-particle optics (16 atoms, 84 k-points, 1 k-point for the optics, 46 empty bands, spin-polarised): 67 s on 16 vCPUs (AMD EPYC).", "Together these used 50 vCPU-minutes."]}}